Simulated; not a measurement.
{"property": "binding of a point defect to a dislocation", "host": "ZnSe", "host_structure": "zinc-blende", "dislocation": "perfect screw dislocation", "burgers_vector": "1/2⟨110⟩, 4.01 Å long", "line": "⟨110⟩", "form": "another bonding, which relaxed from the start 'glide set, reconstructed with a double period'", "defect": "Cl in place of Se", "series": ["Substitutes for Se, and its vacancy, at the perfect screw dislocation (glide set) in ZnSe, by defect", "Cl in place of Se at the dislocations of ZnSe, by dislocation"], "definition": "The defect's energy in the perfect crystal less that at its best place found at the core, each over the same cell without it, so that a positive value means attraction. The defect is defined by the atoms added and removed, and may take any shape. The main value has the Fermi level at the middle of each method's own gap, and on each side the charge that HSE06 makes stable there, among those found. The cores' own bands keep their filling.", "cell": "A periodic cell of 576 atoms, 16.0 Å long along the line, has two straight dislocations of opposite sign. Each lies 20 Å from the nearest other, and the cell was strained to cancel its mean stress, except along the line. They were begun undissociated, and the cell is too small for widely split partials. One dislocation takes the defect.", "method": "Plane-wave PAW DFT in our DFT code, at 0 K, with no vibrations or spin–orbit coupling. Every run has a cutoff of 330 eV (the middle of its fade, and below the program's default for many elements), with our DFT code's larger frozen core for Se, and Gaussian smearing of 0.01 eV. r²SCAN relaxed the structures, at its own lattice. The values in HSE06 and a dielectric-dependent r²SCAN hybrid (15.6% exact exchange, which is 1/ε∞ in r²SCAN) are single points on those. Each supercell's energy follows our DFT code's search for lower electronic states, magnetic ones included. The reference is a perfect supercell of 576 atoms with the same length along the line. Forces are under 0.02 eV/Å, at the k-point (¼, ¼, ¼). Charged cells have Kumagai and Oba's correction, with r²SCAN's static permittivity (a mean of 9.5), and the two cells are aligned by the potential at the atoms farthest from the cores. A charge counts only where our own test finds its carriers bound to the defect, and not spread through the cell or along a core. A carrier that only a hybrid's own relaxation would trap is missed.", "search": "At the core the learned potential PET-MAD made 56 relaxations, from unlike sites and from random leaps. At each charge of the main search another learned potential relaxed 36 starts. DFT relaxed 17 structures: the lowest of those and some sites picked for their strain or bonding, and at other charges its own lowest and some with a bond opened. The perfect crystal was searched likewise, with 3 in DFT.", "known_errors": "This kind of calculation missed its small check against measurements. In Si, r²SCAN binds neutral O 44% and neutral B 90% more strongly than measured, and neutral Au 53% more weakly, though measurements average over sites. A weaker check of sites, mostly against images of nitride alloys, passed with 9 of 10: in eight cases in GaN, AlN and diamond (four from one experiment) r²SCAN puts the solute on the observed side of the core, as its size alone would, and in GaN it picks the dislocation that gathers more Al, but not the one that gathers more Mg. Binding energies in other hosts, and the charge levels, are unchecked. In 15 repeats, a cell with 1.8 times the atoms changed r²SCAN's binding by 0.025 eV (3%) on average, and by up to 0.08 eV (20%) for a charged dopant in GaAs. In 5, a longer line changed it by 0.016 eV (1%) on average. In 29 random cases, two searches from different seeds, one twice as wide and neither with exchanges of atoms, gave main values within 0.05 eV in 25. For a vacancy and an interstitial in SiC they differed by 0.6 and 0.7 eV (19 and 66%). In 6 cases the energy at some charge differed by over 0.1 eV, so the other charges and the levels are less sure. On 67 bindings in 14 semiconductors, r²SCAN in VASP differed by 0.024 eV (2%) on average, and at most by 0.18 eV (43%), for Cu in InP. That leaves out five in which VASP ended in another spin state, and those in which it gave no value. In 58 tests of r²SCAN, PBEsol and RPBE on small cells, these settings gave forces within 0.5% of those at 600 eV with the default cores.", "charge": {"at_the_core": 1, "in_the_perfect_crystal": 1}, "binding_energy_eV": {"r²SCAN": 0.78, "HSE06": 0.78, "dielectric-dependent r²SCAN hybrid": 0.8}, "agreement": "All find attraction. They span 0.02 eV, or 3% of their mean size.", "by_charge": {"+1": {"r²SCAN at the core": "3 Zn at 2.45–2.48 Å, 0.0 μB", "r²SCAN in the perfect crystal": "4 Zn at 2.63–2.64 Å, 0.0 μB", "binding_eV": {"r²SCAN": 0.78, "HSE06": 0.78}}, "0": {"r²SCAN at the core": "3 Zn at 2.39–2.49 Å, 1.0 μB, but not stable while the clean core is neutral, so the core itself may hold these carriers", "r²SCAN in the perfect crystal": "leaves electrons in a band"}, "−1": {"r²SCAN at the core": "3 Zn at 2.36–2.59 Å, 0.0 μB, but not stable while the clean core is neutral, so the core itself may hold these carriers", "r²SCAN in the perfect crystal": "leaves electrons in a band"}, "−3": {"r²SCAN at the core": "leaves electrons in a band", "r²SCAN in the perfect crystal": "not calculated"}}, "charge_levels": {"about": "Transitions between the charges that count, in eV above the perfect crystal's valence edge, so with no shallow, hydrogen-like ones. HSE06 has only the charges that r²SCAN makes stable, or nearly so, in or near its gap, at the core or in the crystal. The core's are given only within the window in which the clean core stays neutral, as judged by the clean array's bands and by opening or forming a bond to trap two carriers, with like trials of one. Here it's narrowed by a deeper trap, which separate runs found by relaxing a guest's charged form without the guest.", "r²SCAN": {"crystal's_gap": 1.88, "in_the_perfect_crystal": "none found", "window": [0.12, 1.77], "at_the_core": "none found", "binding_eV_with_the_Fermi_level_at_the_window's_ends": [0.78, 0.78]}, "HSE06": {"crystal's_gap": 2.42, "in_the_perfect_crystal": "none found", "window": [0.4, 2.31], "at_the_core": "none found", "binding_eV_with_the_Fermi_level_at_the_window's_ends": [0.78, 0.78]}}, "by_place": {"about": "r²SCAN's binding at each unlike place that it relaxed, with the charge +1 there and in the perfect crystal.", "columns": ["x from the core's middle (Å)", "y", "the clean site's volume (% over the crystal's)", "nearest atoms", "binding (eV)"], "rows": [[4.1, -0.9, -2.4, "3 Zn at 2.45–2.48 Å", 0.78], [0.7, -0.8, 8.6, "3 Zn at 2.27–2.65 Å", 0.59], [2.9, 2.3, 2.0, "3 Zn at 2.36–2.61 Å", 0.59], [-10.2, 9.2, 0.2, "4 Zn at 2.62–2.66 Å", 0.0, "between the dislocations"], [-3.0, -0.7, 0.8, "3 Zn at 2.34–2.69 Å", -0.08]]}, "structures_in_r²SCAN": {"about": "Of the main states. Atoms are given in Å from the guest, with z along the line, and at the core y normal to {111}. The crystal's nearest neighbours are 2.45 Å apart. A Löwdin charge depends on its basis, and suits only a comparison of the two places.", "clean_core": {"period_ang": 4.01, "in_8.01_ang_of_line": {"rings_of_3_4_5_or_7_atoms": {}, "atoms_without_their_four_usual_neighbours": {"Se bonded to 3 Zn": 2, "Zn bonded to 3 Se": 2}}, "shortest_and_longest_bonds_ang": {"Zn–Se": [2.31, 2.59]}, "least_and_greatest_bond_angle_deg": [86, 135]}, "at_the_core": {"ang_from_the_core's_middle": 4.2, "clean_site's_Voronoi_volume_percent_over_the_crystal's": -2.4, "clean_site's_neighbours": {"Zn": 4}, "electron's_potential_energy_at_the_clean_site_over_the_far_atoms'_eV": 0.25, "nearest_atoms": "3 Zn at 2.45–2.48 Å", "ang_off_its_site": 0.31, "host_atoms_that_moved_over_0.3_bonds": 1, "Lowdin_charge_e": -0.62, "moment_added_to_the_cell_muB": 0.0, "charge_correction_eV": 0.08, "atoms": ["Cl 0.00 0.00 0.00", "Zn -0.07 -2.44 -0.21", "Zn 2.22 1.02 0.35", "Zn -1.45 1.00 -1.74", "Se -3.23 0.24 1.25", "Se 3.30 0.18 -1.67", "Se -0.12 0.14 -3.73", "Se 1.05 -3.06 1.86", "Se -1.51 3.32 -0.86", "Se -2.41 -3.06 -0.54", "Zn -2.08 1.04 3.21", "Se 1.11 -3.14 -2.19", "Se 1.93 3.40 0.85", "Se 3.28 0.17 2.35", "Se -0.10 0.16 4.32", "Zn 2.14 1.01 -3.65", "Zn -3.54 -2.16 1.44"]}, "in_the_perfect_crystal": {"nearest_atoms": "4 Zn at 2.63–2.64 Å", "ang_off_its_site": 0.0, "host_atoms_that_moved_over_0.3_bonds": 0, "Lowdin_charge_e": -0.65, "moment_added_to_the_cell_muB": 0.0, "charge_correction_eV": 0.08, "atoms": ["Cl 0.00 0.00 0.00", "Zn -1.24 0.87 2.15", "Zn -1.24 0.87 -2.15", "Zn 2.48 0.87 0.00", "Zn 0.00 -2.64 0.00", "Se -1.15 3.28 -1.99", "Se -1.15 3.28 1.99", "Se 2.30 3.28 0.00", "Se -3.47 -0.02 1.99", "Se -3.47 -0.02 -1.99", "Se 3.46 -0.01 2.01", "Se 3.46 -0.01 -2.02", "Se 0.02 -0.01 4.01", "Se 0.02 -0.01 -4.01", "Se 1.16 -3.26 -2.02", "Se 1.16 -3.26 2.02", "Se -2.33 -3.26 0.00"]}}, "run_times": ["r²SCAN relaxation of the host alone in the dipole's cell, with a search for lower electronic states, in our DFT code (576 atoms): 44 s on one H100.", "a search of a defect's sites and shapes, with the learned potential PET-MAD, 2 runs (576 atoms): 198 to 367 s each on 16 vCPUs (AMD EPYC, AMD EPYC 9755).", "r²SCAN relaxation of the defect in the dipole's cell, with a search for lower electronic states, in our DFT code, 17 runs (576 atoms): 45 to 101 s each on one H100.", "relaxations with a learned potential, and not DFT, 7 runs (576 atoms): 4 to 13 s each on one shared H100.", "r²SCAN relaxation of the host after the guest has left, in the dipole's cell, with a search for lower electronic states, in our DFT code, 3 runs (576 atoms): 44 to 51 s each on one H100.", "HSE06 single point of the defect in the dipole's cell, with a search for lower electronic states, in our DFT code, 2 runs (576 atoms): 102 s each on one H100.", "HSE06 single point of the host alone in the dipole's cell, with a search for lower electronic states, in our DFT code (576 atoms): 98 s on one H100.", "r²SCAN relaxation of carriers that the clean core traps, in the dipole's cell, with a search for lower electronic states, in our DFT code, 8 runs (576 atoms): 47 to 140 s each on one H100.", "dielectric-dependent r²SCAN hybrid single point of the defect in the dipole's cell, with a search for lower electronic states, in our DFT code (576 atoms): 138 s on one H100.", "dielectric-dependent r²SCAN hybrid single point of the host alone in the dipole's cell, with a search for lower electronic states, in our DFT code (576 atoms): 144 s on one H100.", "r²SCAN relaxation of the host alone in the perfect supercell, with a search for lower electronic states, in our DFT code (576 atoms): 46 s on one H100.", "r²SCAN relaxation of the defect in the perfect supercell, with a search for lower electronic states, in our DFT code, 3 runs (576 atoms): 44 to 52 s each on one H100.", "HSE06 single point of the defect in the perfect supercell, with a search for lower electronic states, in our DFT code (576 atoms): 100 s on one H100.", "HSE06 single point of the host alone in the perfect supercell, with a search for lower electronic states, in our DFT code (576 atoms): 96 s on one H100.", "dielectric-dependent r²SCAN hybrid single point of the defect in the perfect supercell, with a search for lower electronic states, in our DFT code (576 atoms): 134 s on one H100.", "dielectric-dependent r²SCAN hybrid single point of the host alone in the perfect supercell, with a search for lower electronic states, in our DFT code (576 atoms): 143 s on one H100."]}